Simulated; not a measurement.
{"material": "amorphous Ge₃₅Se₆₅", "nominal_atomic_percent": {"Ge": 35.0, "Se": 65.0}, "how_its_cells_were_made": "A learned potential (a NEP) cooled 6 melts of about 100 atoms (starting temperature 1200 K) at 0.7 K/ps, under 0.3 GPa, and another, PET-MAD, annealed them. VASP, in r²SCAN+rVV10 without spin, then relaxed each glass's atoms and volume at 0 K. The melts were cooled under a load, which was chosen to bring six trial glasses near their measured densities. So fast a quench leaves more disorder than a real glass has, and the composition may really crystallise or unmix.", "cell": "Number 6 of 6. One cell's values scatter about the glass's.", "atoms_in_the_cell": {"Ge": 35, "Se": 65}, "structure": {"method": "A learned potential's quench, last relaxed in r²SCAN+rVV10 by our DFT code.", "cubic_cell_side_angstrom": 14.373, "positions_angstrom": {"Ge": [[11.65, 5.63, 11.67], [11.4, 12.39, 9.0], [7.87, 4.62, 1.71], [8.6, 2.78, 5.79], [4.37, 12.02, 13.2], [0.75, 11.33, 0.78], [6.51, 1.07, 5.55], [4.59, 8.71, 0.15], [6.61, 7.21, 4.36], [9.12, 1.88, 12.87], [4.96, 3.85, 4.05], [7.46, 13.59, 12.43], [14.28, 5.99, 9.28], [5.82, 8.4, 7.71], [12.72, 11.33, 12.18], [10.9, 1.93, 1.39], [13.17, 10.42, 5.45], [1.9, 7.84, 1.29], [3.42, 13.21, 6.95], [2.23, 0.42, 0.29], [2.89, 2.46, 12.56], [13.34, 8.24, 3.16], [3.39, 6.96, 8.82], [8.44, 4.33, 12.46], [0.38, 11.89, 8.77], [6.25, 11.83, 6.28], [9.95, 10.91, 6.62], [3.09, 0.92, 3.94], [12.15, 2.6, 4.44], [8.71, 10.12, 3.98], [12.42, 4.84, 6.54], [2.43, 3.74, 9.88], [9.63, 3.9, 9.1], [12.77, 8.01, 13.93], [7.42, 10.82, 0.32]], "Se": [[0.61, 8.99, 13.9], [0.23, 10.21, 3.48], [3.57, 8.41, 6.95], [13.05, 1.81, 2.41], [3.32, 9.6, 2.0], [6.25, 9.48, 3.94], [6.84, 10.49, 8.14], [7.57, 4.4, 10.21], [5.72, 13.96, 7.49], [7.87, 12.44, 4.72], [4.56, 6.16, 3.83], [1.57, 7.41, 10.23], [9.21, 11.15, 1.71], [5.45, 7.47, 9.88], [0.68, 10.42, 6.92], [9.45, 13.02, 7.9], [9.63, 6.41, 12.59], [0.56, 6.49, 2.67], [11.61, 8.26, 1.59], [4.08, 9.8, 12.45], [8.57, 0.65, 10.89], [2.67, 12.51, 9.08], [7.69, 0.6, 14.37], [11.29, 3.43, 10.78], [13.19, 2.56, 6.57], [6.66, 4.86, 13.99], [8.2, 11.35, 12.52], [3.29, 4.77, 7.96], [2.1, 12.82, 13.24], [11.59, 10.14, 8.47], [10.25, 1.06, 4.8], [4.04, 11.46, 5.48], [1.71, 13.98, 2.46], [3.53, 6.58, 0.15], [2.04, 0.52, 6.06], [12.34, 7.12, 9.99], [3.09, 1.52, 10.36], [11.18, 12.86, 11.32], [8.5, 6.4, 3.16], [10.3, 5.53, 7.48], [0.78, 1.94, 13.58], [11.33, 1.23, 13.57], [13.03, 12.29, 14.31], [0.25, 10.71, 10.87], [11.68, 12.12, 5.13], [5.26, 13.44, 11.54], [5.5, 12.17, 0.9], [5.25, 3.02, 6.24], [10.18, 4.2, 1.14], [14.27, 6.26, 6.94], [13.28, 5.71, 13.4], [9.43, 0.5, 2.59], [4.26, 1.57, 14.29], [9.46, 1.87, 7.92], [12.06, 8.28, 5.14], [11.8, 4.93, 4.24], [11.41, 9.31, 12.51], [7.26, 6.85, 6.62], [13.34, 13.7, 8.39], [6.71, 2.83, 2.73], [0.06, 3.69, 9.86], [2.8, 3.17, 3.31], [3.07, 4.73, 11.95], [6.9, 8.49, 0.33], [5.27, 0.08, 3.69]]}}, "density": {"method": "The volume that VASP's r²SCAN+rVV10 gave after the learned potential's quench.", "known_error": "It was about 4% under the measured density in 32 chalcogenide glasses and films.", "g_per_cm3": 4.29}, "thermal_conductivity": {"method": "Calculated by the harmonic theory of Allen and Feldman, in r²SCAN+rVV10 without spin, by our plane-wave PAW DFT code. That relaxed the cell's atoms again at its volume, to 0.003 eV/Å, and found its force constants by perturbation theory, at 300 eV and Γ. They were interpolated to 4×4×4 wavevectors, with the long-ranged forces of the Born charges. A mode's diffusivity sums its couplings to the others by the heat flux, and we gave that sum's delta function a Gaussian's standard deviation of 0.41 meV, which is four spacings of the lower half of the modes. The modes have Bose–Einstein statistics, and the structure is frozen at every temperature. Anharmonicity, the long free paths of sound waves, any electrons' heat and a film's interfaces are left out.", "known_error": "It usually reads low, and it failed its check on changes. For about 35 chalcogenide glasses and films at room temperature, it gave a median of about 0.75 of the measured value, and 0.6 to 1.15 for eight in ten. Most bulk selenides read about 0.7, as did Ge₂Sb₂Te₅, the best-measured film, while one laboratory's films and two Te-rich glasses mostly read high. It followed the changes among bulk Ge–Ga–Se glasses, but among like tellurides it did worse than assuming none. Other temperatures are unchecked, and many such glasses soften or crystallise below 600 K.", "at_300_k_w_per_m_k": 0.166, "along_x_y_and_z_at_300_k_w_per_m_k": [0.148, 0.158, 0.192], "by_temperature_w_per_m_k": {"100 K": 0.144, "150 K": 0.156, "200 K": 0.161, "250 K": 0.164, "300 K": 0.166, "400 K": 0.168, "500 K": 0.169, "600 K": 0.169}}, "dielectric_response": {"method": "Perturbation theory in r²SCAN+rVV10 by our DFT code, on one shifted k-point, with the ions' part from the harmonic modes at Γ. One soft mode can dominate that part in a cell.", "known_error": "These weren't checked against measurements, and defect levels in a quenched cell's gap can inflate them. In 99 chalcogenide cells the electronic constant was a median 6% above that of a method in VASP, and the static one 9%.", "electronic_dielectric_constant": 6.77, "static_dielectric_constant": 9.84, "mean_born_charges_e": {"Ge": 2.39, "Se": -1.29}}, "run_times": ["r²SCAN+rVV10 relaxation, perturbation theory with a field and Allen–Feldman sums in our DFT code (100 atoms): 981 s on 16 vCPUs (AMD EPYC)."]}